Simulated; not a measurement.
{"formula": "Ti3TaC2As2", "space_group": "P3m1", "property": "plasma frequency and Fermi velocity", "method": {"name": "r²SCAN", "program": "The DFT code and BoltzTraP2 26.3.1", "known_error": "In our tests on 28 metals, its plasma frequencies missed the measured ones by 13% in the median and were mostly too high, most of all in the magnets Fe and FeSn, at 1.7 and 2.6 times the measured."}, "notes": ["BoltzTraP2 interpolated the bands from 216 irreducible k-points. The sums over the Fermi surface are at 300 K, without spin–orbit coupling. The plasma frequency is Drude's, unscreened. All electrons are taken to have one mean free path λ, which isn't calculated. Correlations that make electrons heavier are left out."], "values": {"plasma_frequency_eV": 3.18, "rms_fermi_velocity_1e5_m_per_s": 3.25, "resistivity_times_mean_free_path_1e-16_ohm_m2": 16.8, "lowest_plasma_frequency_eV": 3.03, "highest_plasma_frequency_eV": 3.25, "resistivity_times_mean_free_path_along_best_axis_1e-16_ohm_m2": 15.5, "resistivity_times_mean_free_path_along_worst_axis_1e-16_ohm_m2": 20.4}, "structure": {"cell": {"a": 3.245, "c": 11.832}, "sites": [["Ti", "1a", 0, 0, 0], ["Ti", "1a", 0, 0, 0.306], ["Ti", "1b", "1/3", "2/3", 0.4966], ["Ta", "1b", "1/3", "2/3", 0.8068], ["C", "1c", "2/3", "1/3", 0.4013], ["C", "1c", "2/3", "1/3", 0.9059], ["As", "1a", 0, 0, 0.6498], ["As", "1b", "1/3", "2/3", 0.1532]], "relaxed_in": "r²SCAN", "starting_structure": "a calculated one from the Open Quantum Materials Database"}, "ground_state": {"method": "r²SCAN", "program": "dft", "energy_above_hull_meV_per_atom": 31, "magnetic_order": "none"}, "notes_on_the_results": {"notes": ["The plasma frequency is 3.25 eV in the ab plane and 3.03 along c, with a root mean square of 3.18. On their own k-mesh, these sums have 0.49 states per eV and atom at the Fermi level.", "The resistivity times λ is 15.5 × 10⁻¹⁶ Ω m² in the ab plane and 20.4 along c, with a harmonic mean of 16.8."]}, "run_times": {"this_property": ["r²SCAN single point with band energies (8 atoms, 576 k-points, bands at 88 k-points): 28 s on 4 vCPUs (AMD EPYC).", "r²SCAN single point with band energies, 2 runs (8 atoms, 576 k-points): 11 s (bands at 216 k-points) and 13 s (bands at 320 k-points) on 16 vCPUs (AMD EPYC).", "BoltzTraP2, band interpolation and Boltzmann transport, 2 runs (8 atoms, 7 bands): 3 s (88 irreducible k-points) and 3 s (216 irreducible k-points) on 4 vCPUs (AMD EPYC).", "Together these used 8.7 vCPU-minutes."]}}